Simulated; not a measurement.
{"formula": "TeI4", "space_group": "I4_1/amd", "property": "relaxed structure and ground state", "method": {"name": "HSEsol", "program": "dft", "in_general": "The crystal is relaxed with density functional theory in a plane-wave PAW code, using HSEsol, a hybrid of PBEsol with a quarter of exact exchange at short range, with spin. DFT starts from a learned potential's guess (PET-MAD or PET-OMat) where that lies near the starting structure, and from the starting structure too where the guess goes far. A few collinear magnetic orders are tried wherever a moment survives, and the relaxation keeps the starting symmetry unless such an order lowers it. All this is at 0 K, for perfectly ordered crystals, without zero-point energy, spin–orbit coupling, a Hubbard U or long-range dispersion forces. Here r²SCAN relaxes each crystal first and searches its magnetic orders. HSEsol then relaxes it again on a coarser k-mesh, and its energy is corrected to the usual mesh by the change that r²SCAN shows between the two. In HSE06, where we tested it, that leaves an error of about 2 meV per atom in an insulator, and up to 20 in a metal. Where both functionals give a crystal no moments and a gap of over 0.15 eV, and r²SCAN shows that the coarser mesh displaces its structure, that is corrected in the same way.", "caveats": ["Spin–orbit coupling, which is left out, may narrow this gap. In our tests on 207 iodides, pooled over methods from PBE and r²SCAN to hybrids and G₀W₀, it took 0.2 eV off the gap in the median, and up to 0.5.", "HSEsol keeps HSE06's screening length, which HSE06's authors chose partly by its agreement with 13 solids' measured band gaps, and this crystal may have been among them."]}, "structure": {"origin_choice": 2, "cell": {"a": 17.109, "c": 11.712}, "sites": [["Te", "16h", 0, 0.1131, 0.2299], ["I", "16h", 0, 0.1235, 0.5045], ["I", "16h", 0, 0.1263, -0.003], ["I", "32i", 0.119, 0.0055, 0.2398]], "relaxed_in": "HSEsol", "starting_structure": "a calculated one from the Materials Project", "before_relaxation": {"space_group": "I4_1/amd", "origin_choice": 2, "cell": {"a": 17.337, "c": 12.095}, "sites": [["Te", "16h", 0, 0.1116, 0.23], ["I", "16h", 0, 0.124, 0.5014], ["I", "16h", 0, 0.1259, 0.0015], ["I", "32i", 0.1201, 0.0045, 0.2399]]}}, "values": {"volume_Å3_per_atom": 42.85, "density_g_per_cm3": 4.92, "formation_energy_eV_per_atom": -0.112, "band_gap_eV": 2.45, "least_direct_gap_eV": 2.46, "magnetic_order": "none"}, "notes_on_the_results": {"notes": ["Relaxed TeI₄: space group I4_1/amd, 40 atoms in the primitive cell, 42.85 Å³ per atom, 4.92 g/cm³", "Neighbours: Te has 6 I (3 at 2.74 to 2.75 and 3 at 3.19 to 3.22 Å). I1 has 3 Te (2 at 3.19 and 1 at 3.22 Å). I2 has 1 Te at 2.74 Å. I3 has 1 Te at 2.75 Å.", "The strongest bonds, judged by their lengths, form separate Te₄I₁₆ groups, and the shortest contact between those is I–I at 4.11 Å.", "Formation energy: −0.112 eV per atom, from trigonal Te (space group P3_121) and solid I₂ (space group Cmce).", "Magnetism: no moments.", "r²SCAN had relaxed the crystal to 45.65 Å³ per atom.", "Band gap (HSEsol): 2.45 eV, indirect, from the zone-boundary point k = (0.5, 0, 0.5) to a point near k = (0, 0, 0.53). At their nearest, the two edges' k-points lie 0.18 Å⁻¹ apart. The least direct gap is 2.46 eV, at a point near k = (0, 0, 0.53). Spin–orbit coupling, which is left out, may narrow this gap. In our tests on 207 iodides, pooled over methods from PBE and r²SCAN to hybrids and G₀W₀, it took 0.2 eV off the gap in the median, and up to 0.5. On this structure r²SCAN's gap is 2.00 eV, and its least direct gap is 2.03 eV. Here k is in the reciprocal axes of the conventional cell."]}, "run_times": {"this_calculation": ["The learned potential PET-MAD, first guess at the structure, which DFT may not use (40 atoms): 12 s on 4 vCPUs (AMD EPYC).", "r²SCAN single point, 2 runs (40 atoms): 27 s (45 k-points) and 30 s (2×2×2 k-mesh, spin-polarised) on 16 vCPUs (AMD EPYC).", "r²SCAN single point (40 atoms, 3 k-points): 70 s on 4 vCPUs (Intel Xeon).", "r²SCAN relaxation, 2 runs (40 atoms): 32 s (2×2×2 k-mesh, 6 steps) and 32 s (3×3×3 k-mesh, 2 steps) on 16 vCPUs (AMD EPYC).", "HSEsol relaxation (40 atoms, 3 k-points, 8 steps): 67 min on 32 vCPUs (AMD EPYC).", "r²SCAN single point with band energies, 3 runs (40 atoms, 2×2×2 k-mesh): from 49 s to 68 s (both of those: bands at 30 k-points) on 16 vCPUs (AMD EPYC), summing to 3.1 min.", "HSEsol single point with band energies (40 atoms, 3 k-points, bands at 3 k-points): 16 min on 32 vCPUs (Intel Xeon).", "Together these used 45 vCPU-hours."]}}